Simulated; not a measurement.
{"formula": "SrP3", "space_group": "C2/m", "property": "self-trapping of a carrier as a small polaron", "of": {"carrier": "hole"}, "method": {"name": "r²SCAN supercell at one k-point, searched from several distortions in PBEsol, with the carrier's self-interaction avoided by taking its energy from an orbital of the distorted, neutral cell and its forces from a run with a twentieth of it", "program": "VASP 6.6.1, with our DFT code for the permittivities", "known_error": "In 34 cases in oxides and halides, of which only three were free holes, it agreed with measurement on whether a carrier traps itself."}, "notes": ["A starting distortion around a single atom was calculated for P, and for no other element.", "Only a few of the crystal's bonds and sites were distorted, so a trap elsewhere isn't ruled out."], "values": {"trapping_energy_eV": 0.0}, "structure": {"cell": {"a": 11.533, "b": 7.442, "c": 8.612, "beta": 103.82}, "sites": [["Sr", "4i", 0.0423, 0, 0.2401], ["Sr", "4i", 0.2933, 0, 0.7234], ["P", "4i", 0.3275, 0, 0.3396], ["P", "4i", 0.4154, 0, 0.1338], ["P", "8j", 0.0976, 0.263, 0.5235], ["P", "8j", 0.1513, 0.2476, 0.987]], "relaxed_in": "r²SCAN", "starting_structure": "a calculated one from the Materials Project"}, "ground_state": {"method": "r²SCAN", "program": "our DFT code", "energy_above_hull_meV_per_atom": 0, "magnetic_order": "none"}, "notes_on_the_results": {"notes": ["The supercell has 48 atoms, and its images lie 9.9 Å apart. In that cell, at one mean-value k-point, away from Γ, VASP relaxed six starting distortions with PBEsol, in which none bound the hole, and then the likeliest of them with r²SCAN. In r²SCAN, at that k-point, the undistorted cell's highest filled orbital is 90% on P and 10% on Sr, counting only what lies within spheres about the atoms.", "No self-trapped hole was found. From the likeliest starting structure it spread too far to count as localised in both functionals, even when the forces that it exerts on the atoms were artificially increased. So the trapping energy is given as 0. A large polaron, wider than the cell, isn't ruled out.", "The remaining notes are on the crystal's structure and ground state.", "At its size, the gap in r²SCAN is typically 20 to 40% too narrow, by our tests, and can be under half the real one."]}, "run_times": {"this_property": ["Our DFT code, r²SCAN single point (16 atoms, 30 k-points): 11 s on 4 vCPUs (AMD EPYC).", "Our DFT code, r²SCAN DFPT Γ-point phonons, permittivity and Born charges with their ground state (16 atoms, 128 k-points, further k-points of its own for the field's response): 3.6 min on 16 vCPUs (AMD EPYC)."]}}